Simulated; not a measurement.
{"formula": "Ce3Al", "space_group": "P6_3/mmc", "property": "relaxed structure and ground state", "method": {"name": "r²SCAN+rVV10", "program": "dft", "in_general": "The crystal is relaxed with density functional theory in a plane-wave PAW code, using r²SCAN+rVV10, with spin. That is r²SCAN, a meta-GGA functional, with the nonlocal rVV10 term for dispersion forces. DFT starts from a learned potential's guess (PET-MAD or PET-OMat) where that lies near the starting structure, and from the starting structure too where the guess goes far. A few collinear magnetic orders are tried wherever a moment survives, and the relaxation keeps the starting symmetry unless such an order lowers it. All this is at 0 K, for perfectly ordered crystals, without zero-point energy, spin–orbit coupling or a Hubbard U."}, "notes": ["r²SCAN leaves the 4f electron of trivalent Ce at the Fermi level, which can make an insulator a metal. A partly filled 4f shell has several states in r²SCAN, and a calculation can end in one that is up to 0.1 eV per atom above the lowest."], "structure": {"cell": {"a": 6.71, "c": 5.283}, "sites": [["Ce", "6h", 0.8169, 0.6338, 0.25], ["Al", "2c", "1/3", "2/3", 0.25]], "relaxed_in": "r²SCAN+rVV10", "starting_structure": "a measured one from the Crystallography Open Database", "before_relaxation": {"space_group": "P6_3/mmc", "cell": {"a": 7.043, "c": 5.451}, "sites": [["Ce", "6h", 0.8238, 0.6476, 0.25], ["Al", "2c", "1/3", "2/3", 0.25]]}}, "values": {"volume_Å3_per_atom": 25.75, "density_g_per_cm3": 7.21, "formation_energy_eV_per_atom": -0.183, "cohesive_energy_eV_per_atom": 4.38, "band_gap_eV": 0.0, "magnetic_order": "antiferromagnetic", "net_spin_moment_μB_per_formula_unit": 0.0, "largest_atomic_spin_moment_μB": 0.73}, "measured": ["Measured at an unlisted temperature: a = 7.043 Å and c = 5.451 Å (Havinga, Journal of the Less-Common Metals 41, 241, 1975; COD 1540060). The relaxed volume is 12.0% smaller. In the measured cell, the relaxed fractional coordinates put every atom within 0.09 Å of its measured place."], "notes_on_the_results": {"notes": ["Relaxed Ce₃Al: space group P6_3/mmc, 8 atoms in the primitive cell, 25.75 Å³ per atom, 7.21 g/cm³", "Neighbours: Ce has 8 Ce (2 at 3.02, 4 at 3.39 and 2 at 3.69 Å) and 4 Al (2 at 3.17 and 2 at 3.36 Å) [anticuboctahedron]. Al has 12 Ce (6 at 3.17 and 6 at 3.36 Å) [anticuboctahedron].", "DFT ends in this structure both from the starting structure and from a learned potential's guess.", "Formation energy: −0.183 eV per atom, from fcc Ce (space group Fm-3m) and fcc Al (space group Fm-3m).", "Magnetism: undecided, since the lowest states are too close to rank with confidence. One has a net moment of 3.0 μB per formula unit, and the results here are for another, which is antiferromagnetic, with no net moment. Spins are parallel out to 3.02 Å, and opposed in half of the Ce–Ce pairs at 3.39 Å and in none at 3.69 Å. The spins form (001) layers 2.6 Å apart, two up and two down. The moments within atomic spheres, whose radii are about 0.4 of each atom's shortest bond and so grow with it, are Ce ±0.73 μB.", "This is the lowest state found from 15 collinear starts. On the structure relaxed from parallel spins, rougher runs with fewer k-points give the states these energies in meV per Ce, by the share of Ce–Ce pairs that are opposed: parallel, 0; this order (none at 3.06 Å, half at 3.38 Å and none at 3.64 Å), +0.5; none at 3.06 Å, half at 3.38 Å and 2/3 at 3.64 Å, +3.4; none at 3.06 Å, 1/3 at 3.38 Å and 2/3 at 3.64 Å, +11.3. With each relaxed and with the full k-points, this state lies 1.2 meV per Ce below parallel spins. The list leaves out further states, from +12.6 up.", "Band gap (r²SCAN+rVV10): none, so it is a metal. The density of states at the Fermi level, averaged over about 0.1 eV, is 1.81 per eV per atom."]}, "run_times": {"this_calculation": ["r²SCAN+rVV10 single point, 13 runs (8 atoms): from 28 s (80 k-points, spin-polarised) to 5.2 min (189 k-points, spin-polarised, light settings) on 4 vCPUs, summing to 33 min.", "r²SCAN+rVV10 single point, 10 runs (spin-polarised): from 25 s (16 atoms, 108 k-points, light settings) to 3.9 min (16 atoms, 320 k-points) on 16 vCPUs, summing to 12 min.", "r²SCAN+rVV10 relaxation, 5 runs (spin-polarised): from 28 s (8 atoms, 80 k-points, 5 steps) to 2.5 min (8 atoms, 252 k-points, 7 steps) on 16 vCPUs (AMD EPYC), summing to 6.2 min.", "r²SCAN+rVV10 single point with band energies (16 atoms, 320 k-points, bands at 103 k-points, spin-polarised): 2.7 min on 16 vCPUs (AMD EPYC).", "Together these used 7.7 vCPU-hours."]}}